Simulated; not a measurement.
{"formula": "BaTm2ZnO5", "space_group": "Pnma", "property": "electric field gradients and quadrupole couplings", "method": {"name": "r²SCAN", "program": "our DFT code", "known_error": "In our tests on 74 crystals, 83 quadrupole couplings of various elements lay typically 10% from the measured ones, and within 25% four times in five, though small ones can be far off."}, "notes": ["The gradients are for atoms at rest. Vzz is the tensor's principal value of largest size. A coupling is the size of eQVzz/h, for the isotope's tabulated quadrupole moment Q (Stone, IAEA, INDC(NDS)-0833, 2021). A site's number counts its element's sites in the structure's order.", "Any hyperfine field from the 4f moments of Tm is left out.", "The remaining notes are on the crystal's structure and ground state.", "Tm is calculated as trivalent, with its 4f electrons held in the core, so their moment and levels are left out. Its PAW file is pslibrary's, regenerated with an added f projector that was set by agreement with VASP.", "Tm's empty 4f level may really lie below the conduction band, and narrow the gap.", "The gap in r²SCAN is usually too narrow, unless a real 4f level lies inside it."], "caution": "Some of these results are doubtful; see the notes after them.", "structure": {"cell": {"a": 12.168, "b": 5.64, "c": 6.968}, "sites": [["Ba", "4c", 0.1008, 0.25, 0.0781], ["Tm", "4c", 0.2079, 0.25, 0.6213], ["Tm", "4c", 0.4256, 0.25, 0.9012], ["Zn", "4c", 0.349, 0.25, 0.3092], ["O", "4c", 0.3979, 0.25, 0.5787], ["O", "8d", 0.0659, 0.5006, 0.6639], ["O", "8d", 0.2246, 0.5004, 0.3617]], "relaxed_in": "r²SCAN", "starting_structure": "a measured one from the Crystallography Open Database"}, "values": {"sites": {"Ba": {"Vzz_1e21_V_per_m2": 11.2, "asymmetry": 0.22, "isotope": "137Ba", "quadrupole_coupling_size_MHz": 64.2, "highest_NQR_line_MHz": 32.3}, "Tm1": {"Vzz_1e21_V_per_m2": null}, "Tm2": {"Vzz_1e21_V_per_m2": null}, "Zn": {"Vzz_1e21_V_per_m2": 4.99, "asymmetry": 0.1, "Vzz_axis": "at 31° to its shortest bond (to O)", "isotope": "67Zn", "quadrupole_coupling_size_MHz": 14.7, "highest_NQR_line_MHz": 4.41}, "O1": {"Vzz_1e21_V_per_m2": 3.82, "asymmetry": 0.09, "isotope": "17O", "quadrupole_coupling_size_MHz": 2.37, "highest_NQR_line_MHz": 0.709}, "O2": {"Vzz_1e21_V_per_m2": 2.83, "asymmetry": 0.44, "isotope": "17O", "quadrupole_coupling_size_MHz": 1.75, "highest_NQR_line_MHz": 0.507}, "O3": {"Vzz_1e21_V_per_m2": 2.16, "asymmetry": 0.55, "isotope": "17O", "quadrupole_coupling_size_MHz": 1.34, "highest_NQR_line_MHz": 0.381}}}, "ground_state": {"method": "r²SCAN", "program": "our DFT code", "energy_above_hull_meV_per_atom": 3, "magnetic_order_without_4f_moments": "none"}, "notes_on_the_results": {"notes": ["In 10²¹ V/m², Vzz comes out as +7.15 (asymmetry 0.68) at Tm1 and −2.49 (asymmetry 0.43) at Tm2. That isn't given as a value, since the 4f electrons are frozen as a round shell, which leaves out their own gradient.", "Among the atoms of Zn, Vzz lies along 2 different directions."]}, "run_times": {"this_property": ["Our DFT code, r²SCAN single point with electric field gradients (36 atoms, 80 k-points): 15 s on 16 vCPUs (AMD EPYC)."]}}